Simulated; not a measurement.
{"formula": "Ba2LaNbO6", "space_group": "C2/m", "property": "infrared spectrum", "method": {"name": "r²SCAN, from the harmonic vibrations at Γ and the Born charges", "program": "dft", "known_error": "In our tests of r²SCAN on 200 measured infrared and Raman lines of 41 crystals, half of the frequencies were within 1.6% and nine in ten within 7%, soft ones worst, but no intensity was compared with a measurement."}, "notes": ["By symmetry, the optical modes are 7Ag + 5Bg, seen in Raman spectra alone; and 6Au + 9Bu, seen in infrared spectra alone.", "The lines are at their harmonic, transverse frequencies. Stability away from Γ wasn't calculated. Intensities are areas, averaged over directions and for a mole of the formula as it's written. A relative one has the largest as 100, and is null where symmetry forbids the line. Brackets give the direction of the field that is absorbed. Only the main shares of the kinetic energy are given. A line with no motion named may still stretch bonds.", "The remaining notes are on the crystal's structure and ground state.", "In a wide-gap oxide of Ti, V, Nb, Ta, Mo or W, the gap in r²SCAN is typically 0 to 15% below the measured edge of absorption, by our tests."], "caution": "Some of these results are doubtful; see the notes after them.", "values": {"infrared_active_lines": 15, "strongest_line_cm-1": 161, "its_intensity_km_per_mol": 1792, "total_intensity_km_per_mol": 13597, "highest_polar_longitudinal_frequency_cm-1": 664, "lines": [{"frequency_cm-1": 64, "symmetry": "Bg", "relative_intensity": null, "raman_active": true, "kinetic_energy": "O 64%, Ba 36%", "motion": "turns NbO₆ groups"}, {"frequency_cm-1": 65, "symmetry": "Bg", "relative_intensity": null, "raman_active": true, "kinetic_energy": "O 100%", "motion": "turns NbO₆ groups"}, {"frequency_cm-1": 84, "symmetry": "Au (∥ b)", "relative_intensity": 46, "raman_active": false, "kinetic_energy": "O 50%, Ba 40%"}, {"frequency_cm-1": 98, "symmetry": "Ag", "relative_intensity": null, "raman_active": true, "kinetic_energy": "Ba 99%"}, {"frequency_cm-1": 106, "symmetry": "Bg", "relative_intensity": null, "raman_active": true, "kinetic_energy": "Ba 63%, O 37%"}, {"frequency_cm-1": 108, "symmetry": "Bu (⊥ b)", "relative_intensity": 35, "raman_active": false, "kinetic_energy": "Ba 50%, O 33%"}, {"frequency_cm-1": 109, "symmetry": "Ag", "relative_intensity": null, "raman_active": true, "kinetic_energy": "Ba 98%"}, {"frequency_cm-1": 126, "symmetry": "Bu (⊥ b)", "relative_intensity": 7, "raman_active": false, "kinetic_energy": "Ba 54%, La 23%"}, {"frequency_cm-1": 141, "symmetry": "Bu (⊥ b)", "relative_intensity": 66, "raman_active": false, "kinetic_energy": "La 58%, O 35%"}, {"frequency_cm-1": 141, "symmetry": "Au (∥ b)", "relative_intensity": 35, "raman_active": false, "kinetic_energy": "La 58%, O 30%"}, {"frequency_cm-1": 161, "symmetry": "Bu (⊥ b)", "relative_intensity": 100, "raman_active": false, "kinetic_energy": "O 52%, La 42%"}, {"frequency_cm-1": 164, "symmetry": "Au (∥ b)", "relative_intensity": 14, "raman_active": false, "kinetic_energy": "O 95%", "motion": "bends NbO₆ groups"}, {"frequency_cm-1": 196, "symmetry": "Au (∥ b)", "relative_intensity": 13, "raman_active": false, "kinetic_energy": "O 95%", "motion": "bends NbO₆ groups"}, {"frequency_cm-1": 204, "symmetry": "Ag", "relative_intensity": null, "raman_active": true, "kinetic_energy": "O 98%", "motion": "turns NbO₆ groups"}, {"frequency_cm-1": 245, "symmetry": "Bu (⊥ b)", "relative_intensity": 9, "raman_active": false, "kinetic_energy": "O 92%", "motion": "bends NbO₆ groups"}, {"frequency_cm-1": 285, "symmetry": "Au (∥ b)", "relative_intensity": 44, "raman_active": false, "kinetic_energy": "Nb 73%, O 15%"}, {"frequency_cm-1": 291, "symmetry": "Bu (⊥ b)", "relative_intensity": 59, "raman_active": false, "kinetic_energy": "Nb 68%, O 21%"}, {"frequency_cm-1": 298, "symmetry": "Bu (⊥ b)", "relative_intensity": 70, "raman_active": false, "kinetic_energy": "Nb 63%, O 26%", "motion": "bends NbO₆ groups"}, {"frequency_cm-1": 356, "symmetry": "Bg", "relative_intensity": null, "raman_active": true, "kinetic_energy": "O 99%", "motion": "bends NbO₆ groups"}, {"frequency_cm-1": 360, "symmetry": "Ag", "relative_intensity": null, "raman_active": true, "kinetic_energy": "O 99%", "motion": "bends NbO₆ groups"}, {"frequency_cm-1": 379, "symmetry": "Ag", "relative_intensity": null, "raman_active": true, "kinetic_energy": "O 100%", "motion": "bends NbO₆ groups"}, {"frequency_cm-1": 441, "symmetry": "Bu (⊥ b)", "relative_intensity": 83, "raman_active": false, "kinetic_energy": "O 99%", "motion": "stretches Nb–O antisymmetrically"}, {"frequency_cm-1": 444, "symmetry": "Au (∥ b)", "relative_intensity": 96, "raman_active": false, "kinetic_energy": "O 98%", "motion": "stretches Nb–O antisymmetrically"}, {"frequency_cm-1": 461, "symmetry": "Bu (⊥ b)", "relative_intensity": 81, "raman_active": false, "kinetic_energy": "O 99%", "motion": "stretches Nb–O antisymmetrically"}, {"frequency_cm-1": 489, "symmetry": "Ag", "relative_intensity": null, "raman_active": true, "kinetic_energy": "O 100%", "motion": "stretches Nb–O antisymmetrically"}, {"frequency_cm-1": 493, "symmetry": "Bg", "relative_intensity": null, "raman_active": true, "kinetic_energy": "O 100%", "motion": "stretches Nb–O antisymmetrically"}, {"frequency_cm-1": 763, "symmetry": "Ag", "relative_intensity": null, "raman_active": true, "kinetic_energy": "O 100%", "motion": "stretches Nb–O symmetrically"}]}, "structure": {"cell": {"a": 10.529, "b": 6.092, "c": 6.171, "beta": 125.13}, "sites": [["Ba", "4i", 0.2478, 0, 0.7407], ["La", "2a", 0, 0, 0], ["Nb", "2d", 0, 0.5, 0.5], ["O", "4i", 0.2738, 0, 0.2012], ["O", "8j", 0.0402, 0.2687, 0.3152]], "relaxed_in": "r²SCAN", "starting_structure": "a measured one from the Crystallography Open Database"}, "ground_state": {"method": "r²SCAN", "program": "dft", "energy_above_hull_meV_per_atom": 0, "magnetic_order": "none"}, "notes_on_the_results": {"notes": ["The second strongest line, at 444 cm⁻¹, is 96% as strong as the strongest, so a small error could make them change places.", "The Born charges, as means over directions and each element's atoms, are 2.69 for Ba, 4.87 for La, 7.04 for Nb and −2.88 for O."]}, "run_times": {"this_property": ["r²SCAN DFPT Γ-point phonons, permittivity and Born charges with their ground state (10 atoms, 60 k-points, 60-point k-mesh for the density and further k-points of its own for the field's response): 18 s on 16 vCPUs (AMD EPYC)."]}}